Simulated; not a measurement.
{"formula": "Rb2SiTe2S", "space_group": "P-1", "property": "orbital make-up of the electronic states", "method": {"name": "r²SCAN+rVV10, with Löwdin's projections of the states", "program": "our DFT code", "known_error": "In our tests on 61 crystals, our DFT code and VASP agreed within 0.05 eV on a centre and 1 point on a share nine times in ten, but another choice of orbitals often changes a share by 10 to 60% of itself, and typically moves a centre by 0.1 eV, or by 0.3 for an early metal's d and 0.7 for a metal's p."}, "notes": ["Our DFT code projects the states on free atoms' orbitals, made orthogonal by Löwdin's method, and our own script averages over energy, so counts and shares are approximate.", "A shell's centre is the mean energy of the middle 80% of its filled states, over all its element's atoms, and its marks are the means around their 10% and 90% points. Its count includes its share of the bonds, so a formally empty shell has one too.", "Energies are from the valence-band top, and states are counted down to −17 eV. A shell may have gaps between its marks, so its centre is a mean and needn't be a level. Weight in a distant band can pull a mark far out, and the centre too.", "The shares of the highest filled and the lowest empty state are means over any states that are degenerate with them. Those within 0.3 eV can differ, since a flatter band nearby can outweigh that state.", "These states are calculated without spin–orbit coupling, which would split Rb 4p and Te 5p.", "The remaining notes are on the crystal's structure and ground state.", "The gap in r²SCAN+rVV10 is typically 20 to 30% too narrow, by our tests.", "With spin–orbit coupling a gap in r²SCAN+rVV10 is usually too narrow, so it needn't be nearer the real one than the gap without."], "caution": "Some of these results are doubtful; see the notes after them.", "values": {"filled_shells": {"Rb 4p": {"electrons_per_atom": 6.0, "centre_eV": -10.79, "lower_mark_eV": -11.0, "upper_mark_eV": -10.5}, "Si 3p": {"electrons_per_atom": 2.3, "centre_eV": null, "lower_mark_eV": null, "upper_mark_eV": -2.2}, "Te 5s": {"electrons_per_atom": 1.8, "centre_eV": -9.85, "lower_mark_eV": -11.2, "upper_mark_eV": -5.9}, "Te 5p": {"electrons_per_atom": 4.8, "centre_eV": -1.05, "lower_mark_eV": -3.6, "upper_mark_eV": -0.2}, "S 3p": {"electrons_per_atom": 4.7, "centre_eV": -3.29, "lower_mark_eV": -6.5, "upper_mark_eV": -1.0}}, "shares_within_0.3_eV_of_the_valence_band_top_percent": {"Te 5p": 90, "S 3p": 6, "the rest": 3}, "shares_within_0.3_eV_of_the_conduction_band_bottom_percent": {"S 3p": 20, "Te 5p": 17, "Si 3p": 8, "Te 5s": 1, "the rest": 55}, "shares_of_the_highest_filled_state_percent": {"Te 5p": 90, "S 3p": 8, "the rest": 2}, "shares_of_the_lowest_empty_state_percent": {"S 3p": 20, "Te 5p": 11, "Si 3p": 9, "the rest": 60}}, "structure": {"cell": {"a": 7.288, "b": 8.01, "c": 9.328, "alpha": 85.47, "beta": 63.93, "gamma": 66.58}, "sites": [["Rb", "2i", 0.1388, 0.0939, 0.1786], ["Rb", "2i", 0.258, 0.3168, 0.6548], ["Si", "2i", 0.4457, 0.4557, 0.168], ["Te", "2i", 0.2084, 0.6933, 0.3993], ["Te", "2i", 0.4093, 0.8605, 0.77], ["S", "2i", 0.2819, 0.4762, 1.0134]], "relaxed_in": "r²SCAN+rVV10", "starting_structure": "a calculated one from the Open Quantum Materials Database"}, "ground_state": {"method": "r²SCAN+rVV10", "program": "our DFT code", "energy_above_hull_meV_per_atom": 10, "magnetic_order": "none"}, "notes_on_the_results": {"notes": ["Part of Si 3p lies far down, among the s bands, which pull its lower mark down to −12.6 eV, and can pull its centre too, which comes out at −5.52 eV, so neither is given as a value.", "The highest energy at which Rb 4p holds most of the states is −10.38 eV, with no empty range between that and the next filled states.", "The rest of the states lies in shells that aren't named, such as most elements' outer s, or in no orbital, as between the atoms. At the conduction-band bottom it is so large that the named shells are a poor description. Most metals' empty p shells aren't projected on, so their neighbours' counts and shares take in part of that weight."]}, "run_times": {"this_property": ["Our DFT code, r²SCAN+rVV10 single point with density of states (12 atoms, 48 k-points, 504-point k-mesh for the density of states): 96 s on 16 vCPUs (Intel Xeon)."]}}